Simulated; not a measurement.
{"formula": "SrFeO3", "space_group": "C2/m", "property": "relaxed structure and formation energy", "method": {"name": "r²SCAN+U (U = 2.5 eV on Fe)", "program": "dft", "known_error": "On oxides and halides with a U in our tests, it missed measured formation enthalpies by 0.03 eV per atom and volumes by 1% on average. Its competing phases and elements may have used any of our builds. Put on one zero, their energies agreed within 0.13 meV per atom in nine of ten, but about one magnetic run in fifty ended in another state."}, "notes": ["A learned potential took the relaxation's first steps, and DFT finished it. No distortion of lower symmetry was looked for, except any that an order of spins or orbitals brings, so the crystal may be unstable against one.", "The hull is built from a list of measured and predicted phases of these elements, in the same method. Most of those were relaxed by a learned potential and then loosely by DFT, which in a few left the potential's cell as it was.", "The energies of the metals with a U, and of O₂, F₂ and Cl₂, each have a shift that is fitted to measured formation enthalpies.", "A label such as O1 counts that element's sites, in the structure's order.", "The formation energy is relative to fcc Sr (ferromagnetic in r²SCAN, unlike the real metal; the moments lower that metal by about 8 meV per Sr atom), Fe's fitted energy and O₂'s fitted energy.", "Its gap is called direct or indirect in the zone of the magnetic cell, which is twice as large as the crystal's primitive cell and folds its bands.", "In our tests on oxides, the gap in r²SCAN with a U missed measured ones by 0.5 eV on average, and was about as often too wide as too narrow.", "r²SCAN+U can choose the wrong magnetic order, or give one to a crystal that really has none."], "values": {"formation_energy_eV_per_atom": -2.088, "energy_above_hull_meV_per_atom": 148, "band_gap_eV": 2.69, "gap_is_direct": false, "least_direct_gap_eV": 2.7, "density_g_per_cm3": 4.42, "volume_Å3_per_atom": 14.4, "magnetic_order": "antiferromagnetic", "kind_of_order_is_decided_in_this_method": true, "net_moment_μB_per_formula_unit": 0.0, "dimensions_of_bonding": 3, "is_polar": false, "nearest_neighbours_Å": {"O–O": 1.48, "Fe–O": 1.84, "Sr–O": 2.46}, "neighbours": {"Sr": "6 O at 2.46 to 2.57 Å [distorted SrO₆ trigonal prism; 2 more O at 3.43 Å]", "Fe": "5 O at 1.84 to 2.04 Å [FeO₅ square pyramid]", "O1": "3 Fe (2 at 2.00 and 1 at 2.02 Å) and 1 Sr at 2.53 Å", "O2": "1 Fe at 1.84 Å and 3 Sr (2 at 2.46 and 1 at 2.57 Å)", "O3": "1 O at 1.48 Å, 1 Fe at 2.04 Å (O–O–Fe 104°) and 2 Sr at 2.55 Å"}, "shortest_distances_of_other_pairs_Å": {"Fe–Fe": 3.04, "Sr–Fe": 3.31, "Sr–Sr": 3.78}, "lowest_mixture_of_other_formulas": [{"formula": "Sr16Fe16O47", "space_group": "I4/mmm", "share_of_atoms": 0.988, "formation_energy_eV_per_atom": -2.255, "structure_is_from": "the Materials Project"}, {"formula": "O2", "share_of_atoms": 0.013}], "energy_above_that_mixture_meV_per_atom": 139}, "measured": ["Measured on SrFeO3 (Pm-3m): band gap 0.0 eV (film, ellipsometry).", "Measured on SrFeO3 (perovskite, Pm-3m): density 5.488 g/cm³ (from unit-cell volume).", "Measured on SrFeO3 (Pm-3m): saturation moment per atom 0.7 μB (in a saturating field, 4 K, pulsed-field magnetization along [111])."], "structure": {"cell": {"a": 12.331, "b": 3.792, "c": 6.421, "beta": 106.41}, "sites": [["Sr", "4i", 0.1228, 0, 0.3314], ["Fe", "4i", 0.3412, 0, 0.1283], ["O", "4i", 0.1736, 0, 0.9765], ["O", "4i", 0.339, 0, 0.4137], ["O", "4i", 0.4954, 0, 0.8829]], "relaxed_in": "r²SCAN+U (U = 2.5 eV on Fe)", "before_relaxation": {"source": "a calculated one from the Alexandria database", "space_group": "C2/m", "cell": {"a": 12.552, "b": 3.829, "c": 6.477, "beta": 106.37}, "sites": [["Sr", "4i", 0.1232, 0, 0.3324], ["Fe", "4i", 0.3404, 0, 0.1276], ["O", "4i", 0.1741, 0, 0.9829], ["O", "4i", 0.3394, 0, 0.4145], ["O", "4i", 0.4959, 0, 0.8822]]}}, "notes_on_the_results": {"notes": ["Through its 6 O, Sr shares edges with 4 Sr and 1 Fe, and corners with 6 Fe. Through its 5 O, Fe shares edges with 1 Sr and 2 Fe, and corners with 6 Sr and 2 Fe (Fe–O–Fe 142°).", "The crystal lies 148 meV per atom above another structure of this formula, one from the Materials Project in space group Pm-3m. That structure has a formation energy of −2.236 eV per atom and 11.4 Å³ per atom, and is listed with 5 atoms in its primitive cell. On its own mesh of k-points, that structure's gap is zero in r²SCAN+U (a full calculation may find another magnetic order, and a gap that differs by about 1 eV).", "Occupations of the d shells' natural orbitals, out of 1 for each spin, with U = 2.5 eV on Fe: Fe, majority 1.00 × 2, 0.99 × 3 and minority 0.26, 0.23, 0.17, 0.15, 0.08."]}, "run_times": {"relaxation_and_ground_state": ["The learned potential PET-OMat, first guess at the structure, which DFT may not use (10 atoms): 9 s on 4 vCPUs (AMD EPYC).", "r²SCAN+U single point, 14 runs: from 8 s (10 atoms, 72 k-points, light settings) to 22 s (20 atoms, 36 k-points, spin-polarised, light settings) on 4 vCPUs (Intel Xeon), summing to 3.6 min.", "r²SCAN+U single point, 7 runs (spin-polarised): from 6 s (20 atoms, 36 k-points, light settings) to 24 s (20 atoms, 150 k-points) on 16 vCPUs, summing to 69 s.", "r²SCAN+U relaxation, 3 runs (spin-polarised, 7 steps): from 12 s to 26 s (both of those: 20 atoms, 36 k-points) on 16 vCPUs (Intel Xeon), summing to 53 s.", "r²SCAN+U single point with band energies, 2 runs (20 atoms, 150 k-points, spin-polarised): 33 s (bands at 156 k-points) and 38 s (bands at 38 k-points) on 16 vCPUs.", "Together these used 67 vCPU-minutes."]}}